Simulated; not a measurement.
{"formula": "K3LaY2Te6", "space_group": "C2/m", "property": "relaxed structure and formation energy", "method": {"name": "r²SCAN+rVV10", "program": "dft"}, "notes": ["A learned potential took the relaxation's first steps, and DFT finished it. No distortion of lower symmetry was looked for, except any that an order of spins or orbitals brings, so the crystal may be unstable against one.", "The values with spin–orbit coupling rest on a further run, with no atom moved. All the others leave it out.", "The hull is built from a list of measured and predicted phases of these elements, in the same method. Most of those were relaxed by a learned potential and then loosely by DFT, which in a few left the potential's cell as it was.", "In our tests the cohesive energies of 22 transition metals missed by 0.4 eV per atom on average, and a compound carries its elements' errors in proportion.", "A label such as K1 counts that element's sites, in the structure's order.", "The formation energy is relative to bcc K, double hcp La, hcp Y (ferromagnetic in r²SCAN+rVV10, unlike the real metal; the moments lower that metal by about 40 meV per Y atom) and trigonal Te.", "Our list of phases has no other structure of this formula, so none was compared.", "The gap in r²SCAN+rVV10 is typically 20 to 30% too narrow, by our tests.", "With spin–orbit coupling a gap in r²SCAN+rVV10 is usually too narrow, so it needn't be nearer the real one than the gap without."], "structure": {"cell": {"a": 7.86, "b": 13.617, "c": 8.511, "beta": 107.97}, "sites": [["K", "2a", 0, 0, 0], ["K", "4g", 0, 0.3368, 0], ["La", "2d", 0, 0.5, 0.5], ["Y", "4h", 0, 0.1672, 0.5], ["Te", "4i", 0.2268, 0, 0.7138], ["Te", "8j", 0.244, 0.3279, 0.7151]], "relaxed_in": "r²SCAN+rVV10", "before_relaxation": {"source": "a calculated one from the Alexandria database", "space_group": "C2/m", "cell": {"a": 7.918, "b": 13.717, "c": 8.653, "beta": 107.8}, "sites": [["K", "2a", 0, 0, 0], ["K", "4g", 0, 0.3359, 0], ["La", "2d", 0, 0.5, 0.5], ["Y", "4h", 0, 0.167, 0.5], ["Te", "4i", 0.2262, 0, 0.7106], ["Te", "8j", 0.2426, 0.328, 0.7112]]}}, "values": {"formation_energy_eV_per_atom": -1.688, "energy_above_hull_meV_per_atom": 4, "cohesive_energy_eV_per_atom": 4.25, "band_gap_eV": 1.71, "gap_is_direct": false, "least_direct_gap_eV": 2.21, "density_g_per_cm3": 4.6, "volume_Å3_per_atom": 36.11, "magnetic_order": "none", "formation_energy_with_spin_orbit_eV_per_atom": -1.68, "band_gap_with_spin_orbit_eV": 1.44, "least_direct_gap_with_spin_orbit_eV": 2.1, "dimensions_of_bonding": 3, "is_polar": false, "nearest_neighbours_Å": {"Y–Te": 3.11, "La–Te": 3.21, "K–Te": 3.43}, "neighbours": {"K1": "6 Te (2 at 3.43 and 4 at 3.52 Å) [KTe₆ octahedron, angles 80 to 100°]", "K2": "6 Te (2 at 3.46, 2 at 3.50 and 2 at 3.53 Å) [KTe₆ octahedron, angles 79 to 101°]", "La": "6 Te (2 at 3.21 and 4 at 3.22 Å) [LaTe₆ octahedron, angles 86 to 94°]", "Y": "6 Te at 3.11 Å [YTe₆ octahedron]", "Te1": "2 Y at 3.11 Å, 1 La at 3.21 Å and 3 K (1 at 3.43 and 2 at 3.50 Å)", "Te2": "2 Y at 3.11 Å, 1 La at 3.22 Å and 3 K (1 at 3.46, 1 at 3.52 and 1 at 3.53 Å)"}, "lowest_mixture_of_other_formulas": [{"formula": "KYTe2", "space_group": "R-3m", "share_of_atoms": 0.667, "formation_energy_eV_per_atom": -1.666, "structure_is_from": "the Materials Project"}, {"formula": "KLaTe2", "space_group": "R-3m", "share_of_atoms": 0.333, "formation_energy_eV_per_atom": -1.745, "structure_is_from": "the Materials Project"}], "energy_above_that_mixture_meV_per_atom": 4}, "notes_on_the_results": {"notes": ["Through its 6 Te, La shares edges with 6 Y. Through its 6 Te, Y shares edges with 3 La and 3 Y. That count leaves out K.", "No moments survive from a start with parallel spins.", "The band gap is indirect, from Γ to the zone-boundary point k = (0, 1, 0). The least direct gap lies at a point near k = (0, 0.84, 0). Here k is in the reciprocal axes of the conventional cell."], "on_the_method": {"known_error": "On compounds with a large volume per atom in our tests, it missed measured formation enthalpies by 0.06 eV per atom and volumes by 1.7% on average. Its competing phases and elements may have used any of our builds. Put on one zero, their energies agreed within 0.13 meV per atom in nine of ten, but about one magnetic run in fifty ended in another state."}}, "run_times": {"relaxation_and_ground_state": ["The learned potential PET-MAD, first guess at the structure, which DFT may not use (12 atoms): 13 s on 4 vCPUs (AMD EPYC).", "r²SCAN+rVV10 single point, 2 runs (12 atoms): 7 s (18 k-points) and 15 s (3×3×3 k-mesh, spin-polarised) on 4 vCPUs (AMD EPYC).", "r²SCAN+rVV10 relaxation, 2 runs (12 atoms): 7 s (3×3×3 k-mesh, 5 steps) and 9 s (100 k-points, 2 steps) on 16 vCPUs (AMD EPYC).", "r²SCAN+rVV10 single point with band energies, 2 runs (12 atoms, 3×3×3 k-mesh): 8 s (bands at 81 k-points) and 17 s (bands at 52 k-points) on 16 vCPUs.", "r²SCAN+rVV10 single point with band energies (12 atoms, 3×3×3 k-mesh, bands at 16 k-points): 12 s on 4 vCPUs (AMD EPYC).", "r²SCAN+rVV10+SOC single point with band energies, 2 runs (12 atoms, 18 k-points): 9 s (bands at 12 k-points) and 14 s (with a search for the band edges over many further k-points) on 16 vCPUs (AMD EPYC).", "Together these used 20 vCPU-minutes."]}}